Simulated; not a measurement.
{"formula": "La2MgPd3Sn4", "space_group": "P-4m2", "property": "relaxed structure and formation energy", "method": {"name": "r²SCAN", "program": "dft", "known_error": "On alloys and other crystals with few anions or none in our tests, it missed measured formation enthalpies by 0.05 eV per atom and volumes by 1.5% on average. Its competing phases and elements may have used any of our builds. Put on one zero, their energies agreed within 0.13 meV per atom in nine of ten, but about one magnetic run in fifty ended in another state."}, "notes": ["A learned potential took the relaxation's first steps, and DFT finished it. No distortion of lower symmetry was looked for, except any that an order of spins or orbitals brings, so the crystal may be unstable against one.", "The values with spin–orbit coupling rest on a further run, with no atom moved. All the others leave it out.", "The hull is built from a list of measured and predicted phases of these elements, in the same method. Most of those were relaxed by a learned potential and then loosely by DFT, which in a few left the potential's cell as it was.", "In our tests the cohesive energies of 22 transition metals missed by 0.4 eV per atom on average, and a compound carries its elements' errors in proportion.", "The states at the Fermi level are averaged over about 0.1 eV.", "A label such as Pd1 counts that element's sites, in the structure's order.", "Our list of phases has no other structure of this formula, so none was compared.", "r²SCAN puts grey tin, the reference for Sn, about 0.1 eV per atom too far below white tin, the metal (against the real difference in Mehl et al., arXiv:2010.07168). So a metal's formation energy can be about 0.1 eV too high for each Sn atom, as our fit to measured intermetallics also finds, with a wide scatter. That changes its energy above the hull only where elemental Sn is a competing phase."], "values": {"formation_energy_eV_per_atom": -0.806, "energy_above_hull_meV_per_atom": 17, "cohesive_energy_eV_per_atom": 4.3, "band_gap_eV": 0.0, "states_at_fermi_level_per_eV_per_atom": 0.39, "unenhanced_sommerfeld_coefficient_mJ_per_K2_per_mol_of_atoms": 0.93, "density_g_per_cm3": 7.78, "volume_Å3_per_atom": 23.38, "magnetic_order": "none", "formation_energy_with_spin_orbit_eV_per_atom": -0.804, "band_gap_with_spin_orbit_eV": 0.0, "states_at_fermi_level_with_spin_orbit_per_eV_per_atom": 0.4, "dimensions_of_bonding": 3, "is_polar": false, "nearest_neighbours_Å": {"Pd–Sn": 2.63, "Mg–Sn": 2.79, "La–Sn": 3.44}, "neighbours": {"La": "8 Sn (4 at 3.44 and 4 at 3.61 Å), 6 Pd (4 at 3.47 and 2 at 3.69 Å) and 2 Mg at 3.69 Å", "Mg": "4 Sn at 2.79 Å, 4 Pd at 3.19 Å and 4 La at 3.69 Å", "Pd1": "4 Sn at 2.79 Å, 4 Mg at 3.19 Å and 4 La at 3.69 Å", "Pd2": "5 Sn (1 at 2.63 and 4 at 2.69 Å) and 4 La at 3.47 Å", "Sn1 and Sn2": "4 Pd at 2.69 Å, 4 Sn at 3.19 Å and 4 La at 3.61 Å [distorted cuboctahedron]", "Sn3": "3 Pd (1 at 2.63 and 2 at 2.79 Å), 2 Mg at 2.79 Å and 4 La at 3.44 Å"}, "lowest_mixture_of_other_formulas": [{"formula": "LaPdSn2", "space_group": "Cmcm", "share_of_atoms": 0.8, "formation_energy_eV_per_atom": -0.85, "structure_is_from": "the Materials Project"}, {"formula": "MgPd", "space_group": "Pm-3m", "share_of_atoms": 0.2, "formation_energy_eV_per_atom": -0.717, "structure_is_from": "the Materials Project"}], "energy_above_that_mixture_meV_per_atom": 17}, "structure": {"cell": {"a": 4.513, "c": 11.479}, "sites": [["La", "2g", 0, 0.5, 0.254], ["Mg", "1a", 0, 0, 0], ["Pd", "1b", 0.5, 0.5, 0], ["Pd", "2g", 0, 0.5, 0.6281], ["Sn", "1c", 0.5, 0.5, 0.5], ["Sn", "1d", 0, 0, 0.5], ["Sn", "2g", 0, 0.5, 0.8573]], "relaxed_in": "r²SCAN", "before_relaxation": {"source": "a calculated one from the Alexandria database", "space_group": "P-4m2", "cell": {"a": 4.518, "c": 11.607}, "sites": [["La", "2g", 0, 0.5, 0.254], ["Mg", "1a", 0, 0, 0], ["Pd", "1b", 0.5, 0.5, 0], ["Pd", "2g", 0, 0.5, 0.6295], ["Sn", "1c", 0.5, 0.5, 0.5], ["Sn", "1d", 0, 0, 0.5], ["Sn", "2g", 0, 0.5, 0.8567]]}}, "notes_on_the_results": {"notes": ["The formation energy is relative to double hcp La, hcp Mg, fcc Pd (ferromagnetic in r²SCAN, unlike the real metal; the moments lower that metal by about 10 meV per Pd atom) and grey Sn.", "No lower state came from starting with parallel or opposed spins."]}, "run_times": {"relaxation_and_ground_state": ["The learned potential PET-MAD, first guess at the structure, which DFT may not use (10 atoms): 13 s on 4 vCPUs (Intel Xeon).", "r²SCAN single point, 9 runs: from 16 s (10 atoms, 128 k-points, light settings) to 60 s (20 atoms, 64 k-points, spin-polarised, light settings) on 4 vCPUs (AMD EPYC), summing to 4.8 min.", "r²SCAN single point, 2 runs (20 atoms, 64 k-points, spin-polarised, light settings): 21 to 25 s each on 16 vCPUs (AMD EPYC).", "r²SCAN relaxation (10 atoms, 192 k-points, 5 steps): 16 s on 16 vCPUs (AMD EPYC).", "r²SCAN single point with band energies (10 atoms, 196 k-points, bands at 111 k-points): 14 s on 16 vCPUs (AMD EPYC).", "r²SCAN single point with density of states (10 atoms, 147 k-points, 1,176-point k-mesh for the density of states): 20 s on 16 vCPUs (AMD EPYC).", "r²SCAN+SOC single point with density of states (10 atoms, 147 k-points, 1,176-point k-mesh for the density of states): 50 s on 16 vCPUs (AMD EPYC).", "Together these used 59 vCPU-minutes."]}}